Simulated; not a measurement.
{"formula": "ScRh6As4", "space_group": "P-6m2", "property": "Bader charges", "method": {"name": "r²SCAN, with Bader's analysis of the density", "program": "our DFT code", "known_error": "In our tests on over 100 crystals, our DFT code's and VASP's mean charges of an element differed by 0.01 e in the median, and by about 0.3 e at most, in perchlorates, where our DFT code's match a calculation with all the electrons."}, "notes": ["Sites are numbered by element in the order of the structure's list, and are given only where an element's atoms differ by 0.05 e or more.", "A Bader charge is not an oxidation state: in a salt it's usually smaller, and in an alloy it also counts how the atoms share the space.", "Our own script averages the atoms' charges, and gives any maximum of the density on a bond between two like atoms of a non-metal or metalloid to those atoms.", "Electrons between the atoms, as in an electride, count as an atom's unless the density has a maximum there."], "values": {"mean_charges_e": {"Sc": 1.68, "Rh": -0.24, "As": -0.06}, "charges_of_unlike_sites_e": {"Rh1": -0.1, "Rh2": -0.38, "As1": 0.07, "As2": -0.11}, "mean_basin_volumes_Å3": {"Sc": 11.4, "Rh": 15.9, "As": 15.1}}, "structure": {"cell": {"a": 7.211, "c": 3.718}, "sites": [["Sc", "1a", 0, 0, 0], ["Rh", "3j", 0.5335, 0.4665, 0], ["Rh", "3k", 0.1936, 0.8064, 0.5], ["As", "1c", "1/3", "2/3", 0], ["As", "3k", 0.8129, 0.1871, 0.5]], "relaxed_in": "r²SCAN", "starting_structure": "a calculated one, made by putting other elements into a structure from the Materials Project or the Crystallography Open Database and relaxing it with the learned potential PET-OMat"}, "ground_state": {"method": "r²SCAN", "program": "our DFT code", "energy_above_hull_meV_per_atom": 28, "magnetic_order": "none"}, "run_times": {"this_property": ["Our DFT code, r²SCAN single point with Bader charges (11 atoms, 637 k-points): 47 s on 4 vCPUs (AMD EPYC)."]}}